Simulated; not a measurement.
{"formula": "Li4GaRh3O8", "space_group": "R-3m", "property": "relaxed structure and formation energy", "method": {"name": "r²SCAN", "program": "dft", "known_error": "On oxides and halides in our tests, it missed measured formation enthalpies by 0.07 eV per atom and volumes by 1% on average. Its competing phases and elements may have used any of our builds. Put on one zero, their energies agreed within 0.13 meV per atom in nine of ten, but about one magnetic run in fifty ended in another state."}, "notes": ["A learned potential took the relaxation's first steps, and DFT finished it. No distortion of lower symmetry was looked for, except any that an order of spins or orbitals brings, so the crystal may be unstable against one.", "The hull is built from a list of measured and predicted phases of these elements, in the same method. Most of those were relaxed by a learned potential and then loosely by DFT, which in a few left the potential's cell as it was.", "In our tests the cohesive energies of 22 transition metals missed by 0.4 eV per atom on average, and a compound carries its elements' errors in proportion.", "A label such as Li1 counts that element's sites, in the structure's order.", "The formation energy is relative to bcc Li, α-Ga, fcc Rh and O₂ molecules.", "Our list of phases has no other structure of this formula, so none was compared.", "In our tests on compounds of Rh, Ir, Pd, Pt or Au with oxygen or a halogen, the gap in r²SCAN was typically 30 to 50% narrower than HSE06's, which may itself be too wide."], "caution": "Some of these results are doubtful; see the notes after them.", "structure": {"cell": {"a": 6.01, "c": 14.204}, "sites": [["Li", "3a", 0, 0, 0], ["Li", "9e", 0.5, 0, 0], ["Ga", "3b", 0, 0, 0.5], ["Rh", "9d", 0.5, 0, 0.5], ["O", "6c", 0, 0, 0.2433], ["O", "18h", 0.1621, 0.8379, 0.5761]], "relaxed_in": "r²SCAN", "before_relaxation": {"source": "a calculated one from the Alexandria database", "space_group": "R-3m", "cell": {"a": 6.112, "c": 14.365}, "sites": [["Li", "3a", 0, 0, 0], ["Li", "9e", 0.5, 0, 0], ["Ga", "3b", 0, 0, 0.5], ["Rh", "9d", 0.5, 0, 0.5], ["O", "6c", 0, 0, 0.2422], ["O", "18h", 0.1625, 0.8375, 0.5759]]}}, "values": {"formation_energy_eV_per_atom": -1.621, "energy_above_hull_meV_per_atom": 2, "cohesive_energy_eV_per_atom": 4.63, "band_gap_eV": 1.86, "density_g_per_cm3": 5.99, "volume_Å3_per_atom": 9.26, "magnetic_order": "none", "dimensions_of_bonding": 3, "is_polar": false, "nearest_neighbours_Å": {"Ga–O": 2.0, "Rh–O": 2.05, "Li–O": 2.14}, "neighbours": {"Li1": "6 O at 2.20 Å [LiO₆ octahedron]", "Li2": "6 O (4 at 2.14 and 2 at 2.16 Å) [LiO₆ octahedron, angles 86 to 94°]", "Ga": "6 O at 2.00 Å [GaO₆ octahedron, angles 86 to 94°]", "Rh": "6 O (2 at 2.05 and 4 at 2.06 Å) [RhO₆ octahedron, angles 83 to 97°]", "O1": "3 Rh at 2.05 Å and 3 Li at 2.16 Å", "O2": "1 Ga at 2.00 Å, 2 Rh at 2.06 Å and 3 Li (2 at 2.14 and 1 at 2.20 Å)"}, "shortest_distances_of_other_pairs_Å": {"Li–Ga": 2.93, "Li–Rh": 2.93, "Li–Li": 3.01, "Ga–Rh": 3.01, "Rh–Rh": 3.01}, "lowest_mixture_of_other_formulas": [{"formula": "LiRhO2", "space_group": "R-3m", "share_of_atoms": 0.75, "formation_energy_eV_per_atom": -1.425, "structure_is_from": "the Materials Project"}, {"formula": "LiGaO2", "space_group": "Pna2_1", "share_of_atoms": 0.25, "formation_energy_eV_per_atom": -2.217, "structure_is_from": "the Materials Project"}], "energy_above_that_mixture_meV_per_atom": 2}, "notes_on_the_results": {"notes": ["Through its 6 O, Li1 shares edges with 6 Li and 6 Rh, and corners with 6 Ga. Through its 6 O, Li2 shares edges with 6 Li, 2 Ga and 4 Rh, and corners with 6 Rh. Through its 6 O, Ga shares edges with 6 Li and 6 Rh, and corners with 6 Li. Through its 6 O, Rh shares edges with 6 Li, 2 Ga and 4 Rh, and corners with 6 Li.", "No moments survive from a start with parallel spins.", "Whether the band gap is direct is left open, since the calculated cell is nearly 4 copies of a smaller one, whose bands it folds together."]}, "run_times": {"relaxation_and_ground_state": ["The learned potential PET-MAD, first guess at the structure, which DFT may not use (16 atoms): 17 s on 4 vCPUs (AMD EPYC).", "r²SCAN single point, 2 runs (16 atoms): 6 s (4×4×4 k-mesh, spin-polarised) and 8 s (7×7×7 k-mesh) on 4 vCPUs (AMD EPYC).", "r²SCAN relaxation (16 atoms, 4×4×4 k-mesh, 6 steps): 8 s on 4 vCPUs (AMD EPYC).", "r²SCAN single point with band energies, 3 runs (16 atoms, 4×4×4 k-mesh): from 5 s (bands at 15 k-points) to 10 s (bands at 62 k-points) on 4 vCPUs (AMD EPYC), summing to 22 s.", "Together these used 4.1 vCPU-minutes."]}}